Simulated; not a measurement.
{"formula": "RbTiO(AsO4)", "space_group": "Pna2_1", "property": "the electronic and static permittivities, Born charges and optical vibrations at Γ", "method": {"name": "the dielectric response, starting from the crystal as relaxed in HSE06+D3", "program": "our DFT code", "run_in": "HSE06+D3", "as_run": ["Our DFT code calculated the response to a field and the vibrations at Γ by perturbation theory in HSE06+D3, for the relaxed crystal. The force constants come from a coarser k-mesh than usual, and are corrected by the change that r²SCAN shows between the two."], "by_quantity": ["birefringence: HSE06+D3, of the electrons alone, at long wavelengths; in size", "refractive index: HSE06+D3, of the electrons alone, at long wavelengths"], "in_general": "Perturbation theory gives the electronic permittivity and, except in most magnets, the Born charges. Where it can't take the ground state's functional, another stands in. Harmonic vibrations give the ions' part. Against measurements, r²SCAN's electronic permittivity was typically 5% off (HSE06's 2%), at worst 31% high or 66% low, and the top frequency 3%. Across 120 crystals, r²SCAN's static permittivity was typically 4% off below 20, and 21% above. Our DFT code gives the electrons' response and force constants. A repeat uses VASP. Our own scripts take slopes where runs give only forces or Berry phases, impose symmetry and sum rules, find the modes, and apply Gonze and Lee's formulas."}, "notes": ["Our DFT code calculated the response to a field and the vibrations at Γ by perturbation theory in HSE06+D3, for the relaxed crystal. The force constants come from a coarser k-mesh than usual, and are corrected by the change that r²SCAN shows between the two."], "values": {"electronic_permittivity": 3.32, "static_permittivity": 17.8, "refractive_index": 1.823, "birefringence": 0.089, "lowest_optical_vibration_at_Γ_in_cm⁻¹": 37, "highest_vibration_at_Γ_without_the_longitudinal_shift_in_cm⁻¹": 975, "highest_vibration_at_Γ_with_the_longitudinal_shift_in_cm⁻¹": 976}, "structure": {"cell": {"a": 13.144, "b": 6.633, "c": 10.65}, "sites": [["Rb", "4a", 0.1097, 0.191, 0], ["Rb", "4a", 0.115, 0.7841, 0.2452], ["Ti", "4a", 0.1276, 0.5061, 0.5715], ["Ti", "4a", 0.2466, 0.7658, 0.8232], ["As", "4a", 0.0012, 0.3289, 0.3171], ["As", "4a", 0.1798, 0.0082, 0.5646], ["O", "4a", 0.009, 0.5405, 0.6825], ["O", "4a", 0.0124, 0.493, 0.4337], ["O", "4a", 0.0993, 0.8252, 0.8392], ["O", "4a", 0.106, 0.1861, 0.2978], ["O", "4a", 0.1059, 0.2072, 0.5971], ["O", "4a", 0.1096, 0.8064, 0.527], ["O", "4a", 0.2169, 0.5624, 0.6878], ["O", "4a", 0.2183, 0.4507, 0.4382], ["O", "4a", 0.2392, 0.5459, 0.9438], ["O", "4a", 0.2431, 0.4642, 0.1874]], "relaxed_in": "HSE06+D3", "starting_structure": "a measured one from the Crystallography Open Database"}, "notes_on_the_results": {"notes": ["Electronic permittivity ε∞, with the ions held: 3.19 along a, 3.25 along b and 3.52 along c, with a mean of 3.32. Well below the gap and above the vibrations, the mean gives a refractive index of 1.823, and the birefringence is 0.089.", "Born charges in e, as means over directions, with their range over an element's sites: Rb +1.29, Ti +5.56 to +5.87, As +3.84 to +3.90, O −2.79 to −1.94.", "Static permittivity, with the ions free and the cell held: 11.9 along a, 14.3 along b and 27.3 along c, with a mean of 17.8. Of the 14.5 that the ions add to the mean, 1.57 comes from the vibration at 224 cm⁻¹ (kinetic energy 63% O, 19% As and 17% Ti) and 1.34 from that at 175 cm⁻¹ (48% O, 36% Ti and 14% As). The lowest vibration that adds 0.1 or more is at 37 cm⁻¹ (37% O, 34% Rb, 15% As and 14% Ti), and adds 0.83. The polar vibrations' mean frequency, weighted by what each adds and taken over inverse squares, is 109 cm⁻¹.", "Optical vibrations at Γ, without the longitudinal shift, run from 37 to 975 cm⁻¹, and number 189. The lowest one's kinetic energy is 37% O, 34% Rb, 15% As and 14% Ti, and the highest one's 86% O and 11% As. With the field that a long polar wave brings, the highest frequency in any direction is 976 cm⁻¹."]}, "run_times": {"this_calculation": ["Our DFT code, HSE06+D3 DFPT Γ-point phonons with their ground state (64 atoms, 4 k-points): 38 min on 32 vCPUs (AMD EPYC).", "Our DFT code, r²SCAN DFPT Γ-point phonons with their ground state, 2 runs (64 atoms): 4.0 min (4 k-points) and 16 min (12 k-points) on 16 vCPUs (Intel Xeon).", "Our DFT code, HSE06 single point (64 atoms, 4 k-points): 98 s on 16 vCPUs (Intel Xeon).", "Our DFT code, HSE06 DFPT permittivity and Born charges with their ground state (64 atoms, 4 k-points): 28 min on 32 vCPUs (Intel Xeon).", "Together these used 41 vCPU-hours."]}}